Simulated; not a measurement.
{"formula": "SrAg2V4O12", "space_group": "P4/nbm", "property": "surface energy and band edges", "of": {"face": "(1 0 1)", "terminations": ["half a plane of O, with O at 1.05 Å, O (out of VO) at 1.20 Å, half a plane of Ag at 1.29 Å, V (out of VO) at 1.44 Å, O at 1.68 Å, O at 2.11 Å, 2 O at 2.25 Å, SrV2 at 2.42 Å, half a plane of O at 2.59 Å and O at 2.73 Å beneath it as cut", "half a plane of O, with O at 1.05 Å, O (out of VO) at 1.20 Å, half a plane of Ag at 1.29 Å, V (out of VO) at 1.44 Å, O at 1.68 Å, O at 2.11 Å, 2 O at 2.25 Å, SrV2 at 2.42 Å, half a plane of O at 2.59 Å and O at 2.73 Å beneath it as cut"]}, "method": {"name": "r²SCAN on a slab", "program": "dft"}, "notes": ["The cut isn't flat, but goes round some atoms.", "The cut breaks 9.8 Ag–O (2.37 to 2.63 Å) and 6.5 Sr–O (2.57 Å) bonds per nm², for the two new faces together.", "The slab's two sides end in the same planes, but their atoms may lie differently, so its energy and stress are their means, and any pair of numbers has one for each.", "The slab is bare and stoichiometric. A learned potential (PET-OMat) chose its cut and starting positions, from which r²SCAN relaxed it, with its middle held.", "The remaining notes are on the crystal's structure and ground state.", "r²SCAN puts Cu's and Ag's filled d levels too high, so such a compound's gap is typically 0.8 to 1.5 eV too narrow, and can close."], "caution": "Some of these results are doubtful; see the notes after them.", "values": {"mean_surface_energy_J_per_m2": null, "ionisation_energy_eV": null, "electron_affinity_eV": null}, "structure": {"origin_choice": 2, "cell": {"a": 10.543, "c": 4.976}, "sites": [["Ag", "4e", 0, 0, 0], ["Sr", "2a", 0.25, 0.25, 0], ["V", "8l", 0.5332, 0.25, 0.5], ["O", "8m", 0.1336, 0.8664, 0.3458], ["O", "16n", 0.0529, 0.1796, 0.2652]], "relaxed_in": "r²SCAN", "starting_structure": "a calculated one from the Materials Project", "slab": {"atoms": 114, "thickness_A": 13.5, "surface_cell": {"a": 10.54, "b": 11.66, "gamma": 90.0}}}, "ground_state": {"method": "r²SCAN", "program": "dft", "energy_above_hull_meV_per_atom": 0, "magnetic_order": "none"}, "notes_on_the_results": {"notes": ["More than 3.5 Å below the face, neighbouring atoms move 0.9 Å against each other as the slab relaxes, so it may no longer be a piece of this crystal. So its figures are unreliable, and none is given as a value."], "on_the_method": {"known_error": "None applies, since it gives no value."}}, "run_times": {"this_property": ["The learned potential PET-OMat, first guess at the structure, which DFT may not use (38 atoms): 13 s on 4 vCPUs (AMD EPYC).", "The learned potential PET-OMat, screening and relaxations of candidate slabs, 4 runs: from 2.7 min (at most 128 atoms, 1 face) to 12 min (at most 128 atoms, 8 faces) on 16 vCPUs, summing to 33 min.", "r²SCAN relaxation in a fixed cell, 5 runs (cell with vacuum): from 2.0 min (76 atoms, 8 k-points, 10 steps) to 6.6 min (190 atoms, 4 k-points, 10 steps) on 16 vCPUs (Intel Xeon), summing to 19 min.", "r²SCAN single point, 8 runs (cell with vacuum): from 22 s (76 atoms, 3 k-points) to 3.5 min (190 atoms, 4 k-points) on 16 vCPUs (Intel Xeon), summing to 12 min.", "r²SCAN single point, 3 runs (38 atoms): from 46 s (40 k-points) to 75 s (24 k-points) on 4 vCPUs (Intel Xeon), summing to 3.1 min.", "r²SCAN single point with band energies, 2 runs (cell with vacuum): 4.0 min (114 atoms, 10 k-points, bands at 22 k-points) and 9.7 min (190 atoms, 4 k-points, bands at 10 k-points) on 16 vCPUs (Intel Xeon).", "r²SCAN single point with band energies, 2 runs (38 atoms, bands at 1 k-point): 37 s (12 k-points) and 51 s (45 k-points) on 4 vCPUs (Intel Xeon).", "HSE06 single point with band energies (38 atoms, 45 k-points, bands at 4 k-points): 95 s on 32 vCPUs (Intel Xeon).", "HSE06 single point, 2 runs (cell with vacuum): 2.9 min (76 atoms, 3 k-points) and 11 min (114 atoms, 4 k-points) on 16 vCPUs (Intel Xeon).", "Together these used 26 vCPU-hours.", "These runs were for 3 cuts of its faces together."]}}